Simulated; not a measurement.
{"formula": "La6Rh3Sn", "space_group": "P2_1/m", "property": "plasma frequency and Fermi velocity", "method": {"name": "r²SCAN", "program": "The DFT code and BoltzTraP2 26.3.1", "known_error": "In our tests on 28 metals, its plasma frequencies missed the measured ones by 13% in the median and were mostly too high, most of all in the magnets Fe and FeSn, at 1.7 and 2.6 times the measured."}, "notes": ["BoltzTraP2 interpolated the bands from 1859 irreducible k-points. The sums over the Fermi surface are at 300 K, without spin–orbit coupling. The plasma frequency is Drude's, unscreened. All electrons are taken to have one mean free path λ, which isn't calculated. Correlations that make electrons heavier are left out."], "structure": {"cell": {"a": 11.887, "b": 4.328, "c": 12.419, "beta": 107.91}, "sites": [["La", "2e", 0.0333, 0.25, 0.3952], ["La", "2e", 0.1055, 0.25, 0.9436], ["La", "2e", 0.3631, 0.25, 0.5384], ["La", "2e", 0.5806, 0.25, 0.9117], ["La", "2e", 0.7108, 0.25, 0.2338], ["La", "2e", 0.7847, 0.25, 0.7413], ["Rh", "2e", 0.0423, 0.25, 0.1637], ["Rh", "2e", 0.3427, 0.25, 0.914], ["Rh", "2e", 0.8202, 0.25, 0.5064], ["Sn", "2e", 0.4478, 0.25, 0.3035]], "relaxed_in": "r²SCAN", "starting_structure": "a calculated one from the Alexandria database"}, "values": {"plasma_frequency_eV": 1.6, "rms_fermi_velocity_1e5_m_per_s": 1.94, "resistivity_times_mean_free_path_1e-16_ohm_m2": 41.0, "lowest_plasma_frequency_eV": 1.38, "highest_plasma_frequency_eV": 1.72, "resistivity_times_mean_free_path_along_best_axis_1e-16_ohm_m2": 36.5, "resistivity_times_mean_free_path_along_worst_axis_1e-16_ohm_m2": 52.8}, "ground_state": {"method": "r²SCAN", "program": "dft", "energy_above_hull_meV_per_atom": 48, "magnetic_order": "none"}, "notes_on_the_results": {"notes": ["The plasma frequency is 1.72 eV at 9° from a, 1.68 along b and 1.38 at 9° from the normal to the ab plane, with a root mean square of 1.60. On their own k-mesh, these sums have 0.79 states per eV and atom at the Fermi level.", "The resistivity times λ is 36.5 × 10⁻¹⁶ Ω m² at 11° from a, 37.3 along b and 52.8 at 11° from the normal to the ab plane, with a harmonic mean of 41.0."]}, "run_times": {"this_property": ["r²SCAN single point with band energies, 11 runs (20 atoms, 84 k-points): from 43 s (bands at 39 k-points) to 4.8 min (bands at 712 k-points) on 16 vCPUs (Intel Xeon), summing to 29 min.", "BoltzTraP2, band interpolation and Boltzmann transport, 5 runs (20 atoms): from 4 s (10 bands, 39 irreducible k-points) to 25 s (11 bands, 1,859 irreducible k-points) on 4 vCPUs (AMD EPYC), summing to 41 s.", "Together these used 7.9 vCPU-hours."]}}